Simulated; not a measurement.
{"formula": "AgCuS", "space_group": "Pnma", "property": "point defect", "of": {"defect": "interstitial Cu"}, "method": {"name": "HSE06 supercell at one k-point, with the atoms held where r²SCAN left them after a search in PBEsol, and corrected for its size", "program": "VASP 6.6.1, with our DFT code for the band gap and the permittivities, and pydefect 0.10.1 for the correction"}, "notes": ["Charges from +3 to −1 were calculated, in a supercell of 48 atoms whose images lie 10.3 Å apart. There, at one mean-value k-point, away from Γ, VASP relaxed ten defect structures with PBEsol, and then, with r²SCAN, the best at each charge that the defect held. A relaxation stops, often at its first step in the second functional, once it is predicted to gain under 4 meV more in the first or 8 meV in the second, and that gain is counted. One that runs out of steps may have up to 50 meV left. The size correction (after Kumagai and Oba) uses a static permittivity of 12 to 22 by axis.", "Where Cu has a partly filled d or f shell, its levels are less sure, since its structures and spins come from semilocal functionals, and a hybrid too can misplace such a shell.", "Only its likeliest places were calculated, so a lower one may have been missed. Only the nearest neighbours are listed, so longer bonds may be left out.", "A shallow level's depth isn't the hybrid's own, since the model takes its mass and permittivity from the study in r²SCAN.", "The remaining notes are on the crystal's structure and ground state.", "A measured crystal that otherwise matches it is reported with a distortion to a lower symmetry, which the calculated one lacks.", "r²SCAN puts Cu's and Ag's filled d levels too high, so such a compound's gap is typically 0.6 to 1.1 eV too narrow, and can close."], "caution": "Some of these results are doubtful; see the notes after them.", "structure": {"cell": {"a": 8.156, "b": 3.98, "c": 6.577}, "sites": [["Ag", "4c", 0.0127, 0.25, 0.1787], ["Cu", "4c", 0.24, 0.25, 0.8015], ["S", "4c", 0.2268, 0.25, 0.4519]], "relaxed_in": "r²SCAN", "starting_structure": "a measured one from the Crystallography Open Database"}, "values": {"host_band_gap_eV": 1.22, "stable_charges": [1, 0], "transition_levels": [{"charges": "+1/0", "above_valence_band_eV": 1.13, "below_conduction_band_eV": 0.09, "kind": "shallow donor"}]}, "ground_state": {"method": "r²SCAN", "program": "our DFT code", "energy_above_hull_meV_per_atom": 17, "magnetic_order": "none"}, "notes_on_the_results": {"notes": ["VASP then ran HSE06 on three of the defect's structures and on the perfect cell, with the atoms held. Those are the states that were stable in r²SCAN or might become so, with any other spin that lay lowest in PBEsol but that neither of the two could hold, and the hybrid hasn't tested any other charge. The valence-band top is the perfect cell's highest level, moved by r²SCAN's step from its k-point to the true top, and the gap of 1.2 eV is HSE06's by our DFT code.", "As the Fermi level rises through the gap, the defect's charge goes from +1 to 0. (+1/0) is shallow: no deeper state of its electron was found, and a hydrogen-like model with a calculated band mass of 1.6 free-electron masses binds it by roughly 0.092 eV. No negative state was found to be stable in the gap (though the crossing (+1/−1) lies only 0.20 eV inside the conduction band).", "Counting from the valence-band top, the study from r²SCAN's energies, in the same gap, has (+1/0) shallow, about 0.092 eV from the conduction-band bottom by a hydrogen-like model.", "At a charge of +1, it has 2 S at 2.20 Å and 2 Cu at 2.61 Å.", "In HSE06 some of the charge is in a band at a charge of 0, so that state is left out.", "These further numbers aren't settled. A state at a charge of 0 isn't counted, since some of the charge is in a band. If it is counted, then by HSE06's own states, at +1, 0 and −1, (+1/0) lies 0.25 eV inside the conduction band. The energy of so spread an electron depends on the cell. At its one k-point, the perfect crystal's lowest empty level lies 0.52 eV above the conduction-band bottom, and the electron gains up to 0.15 eV by exchange with itself.", "The remaining notes are on the crystal's structure and ground state.", "The crystal's relaxation began in space group Pmc2_1 with 12 atoms in the primitive cell, and ended within 0.03 Å of the higher symmetry of space group Pnma."], "on_the_method": {"known_error": "This sort of defect wasn't checked systematically, but donors' levels deeper than 0.1 eV were 0.3 eV from measured ones on average, and anion vacancies' 0.5 eV."}}, "run_times": {"this_property": ["Our DFT code, r²SCAN single point (12 atoms, 54 k-points): 10 s on 4 vCPUs (AMD EPYC).", "Our DFT code, HSE06 single point with band energies (12 atoms, 72 k-points, bands at 2 k-points): 2.3 min on 16 vCPUs (AMD EPYC).", "Our DFT code, r²SCAN single point with band energies (12 atoms, 108 k-points, bands at 4 k-points): 13 s on 4 vCPUs (AMD EPYC).", "Our DFT code, r²SCAN DFPT Γ-point phonons, permittivity and Born charges with their ground state (12 atoms, 200 k-points, further k-points of its own for the field's response): 2.1 min on 16 vCPUs (AMD EPYC).", "pydefect, finite-size charge corrections, 12 runs: 2 to 4 s each on 4 vCPUs, summing to 40 s.", "Its runs, timed or not, include those on the perfect crystal, and the semilocal search for the defect's structures."]}}